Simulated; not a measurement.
{"formula": "La2SeF4", "space_group": "R-3m", "property": "spin–orbit splittings at the band edges", "method": {"name": "r²SCAN with spin–orbit coupling", "program": "dft", "known_error": "In our tests on 11 semiconductors with no atom heavier than tellurium, r²SCAN's split-off energies were typically 5% under the measured ones (in Carrier and Wei, arXiv:cond-mat/0403409), while its gaps are usually too narrow, and its spin splittings have had only one test against measurement (Sakano et al., arXiv:1205.3005)."}, "notes": ["The bands, and so the gap, were made self-consistent with spin–orbit coupling, with no atom moved.", "The crystal has an inversion, which with time reversal keeps every level twofold, so no band's spins are split.", "Coordinates of k are in the reciprocal axes of the conventional cell.", "The remaining notes are on the crystal's structure and ground state.", "The gap of a halide in r²SCAN is typically 25 to 35% too narrow, by our tests."], "values": {"r²SCAN_gap_without_the_coupling_eV": 3.39, "r²SCAN_gap_with_the_coupling_eV": 3.27, "valence_top_at": "zone-boundary point k = (0, 0, 1.5)", "conduction_bottom_at": "zone-boundary point k = (0, 0, 1.5)", "valence_spin_splitting_meV": 0, "valence_spin_splitting_coefficient_α_eV_Å": 0, "conduction_spin_splitting_meV": 0, "conduction_spin_splitting_coefficient_α_eV_Å": 0}, "structure": {"cell": {"a": 4.186, "c": 23.311}, "sites": [["La", "6c", 0, 0, 0.2429], ["Se", "3a", 0, 0, 0], ["F", "6c", 0, 0, 0.1389], ["F", "6c", 0, 0, 0.4317]], "relaxed_in": "r²SCAN", "starting_structure": "a calculated one, made by putting other elements into a structure from the Materials Project or the Crystallography Open Database and relaxing it with the learned potential PET-OMat"}, "ground_state": {"method": "r²SCAN", "program": "dft", "energy_above_hull_meV_per_atom": 0, "magnetic_order": "none"}, "notes_on_the_results": {"notes": ["Without the coupling, neither edge is a threefold level that lies clear of the other bands, so no split-off energy is given."]}, "run_times": {"this_property": ["r²SCAN+SOC single point with band energies (7 atoms, 100 k-points, with a search for the band edges over many further k-points): 10 s on 16 vCPUs (AMD EPYC)."]}}